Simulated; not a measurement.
{"formula": "BaAu6Sn8", "space_group": "R-3", "property": "electric field gradients and quadrupole couplings", "method": {"name": "r²SCAN", "program": "dft", "known_error": "These runs use's own PAW data, which differ from the ground state's."}, "notes": ["The gradients are for atoms at rest. Vzz is the tensor's principal value of largest size. A coupling is the size of eQVzz/h, for the isotope's tabulated quadrupole moment Q (Stone, IAEA, INDC(NDS)-0833, 2021). A site's number counts its element's sites in the structure's order.", "Spin–orbit coupling is left out, which can move the gradients at and beside Au and Sn. In our tests it moved some heavy elements' by next to nothing, and Bi's in Bi₂Se₃ by over half."], "caution": "Some of these results are doubtful; see the notes after them.", "values": {"sites": {"Ba": {"Vzz_1e21_V_per_m2": -4.65, "asymmetry": 0.0, "isotope": "137Ba", "quadrupole_coupling_size_MHz": 26.5, "highest_NQR_line_MHz": 13.3}, "Au": {"Vzz_1e21_V_per_m2": 13.0, "asymmetry": 0.29, "Vzz_axis": "at 79° to its shortest bond (to Sn)", "isotope": "197Au", "quadrupole_coupling_size_MHz": 173, "highest_NQR_line_MHz": 87.4}, "Sn1": {"Vzz_1e21_V_per_m2": 5.95, "asymmetry": 0.0}, "Sn2": {"Vzz_1e21_V_per_m2": -9.25, "asymmetry": 0.78}}}, "structure": {"cell": {"a": 7.983, "c": 21.852}, "sites": [["Ba", "3a", 0, 0, 0], ["Au", "18f", 0.001, 0.3044, 0.2452], ["Sn", "6c", 0, 0, 0.3212], ["Sn", "18f", -0.0019, 0.3575, 0.7818]], "relaxed_in": "r²SCAN", "starting_structure": "a calculated one from the Alexandria database"}, "ground_state": {"method": "r²SCAN", "program": "dft", "energy_above_hull_meV_per_atom": 132, "magnetic_order": "none"}, "notes_on_the_results": {"notes": ["By Löwdin's projections in the DFT code, Au's d orbitals hold 9.63 electrons, and dxy + dx²−y² − (dxz + dyz)/2 − dz² is −0.05, with z along the axis of Vzz. These counts move charge from anions to cations, so they compare only between sites with like neighbours, and to about 0.03 electron. A positive imbalance makes Vzz more positive, but uneven p orbitals, which aren't counted, often outweigh it.", "The gradient at Au is less sure than the known error says. Those of linear gold(I) were 11 to 38% too small, and those of square-planar gold(III) up to 1.9 mm/s off, most of all where the measured one is near zero.", "At Ba, Sn1 and Sn2, a coarser mesh of k-points may change the gradient by up to a quarter, or by 0.04 × 10²¹ V/m² where it is small."]}, "run_times": {"this_property": ["r²SCAN single point with electric field gradients (15 atoms, 448 k-points): 69 s on 4 vCPUs (Intel Xeon).", "r²SCAN single point with electric field gradients on a coarser k-mesh as a check (15 atoms, 245 k-points): 36 s on 4 vCPUs (Intel Xeon).", "r²SCAN single point (15 atoms, 245 k-points): 26 s on 16 vCPUs (Intel Xeon).", "Together these used 14 vCPU-minutes."]}}